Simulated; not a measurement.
{"material": "amorphous La₄₆Hf₃₈Si₁₆ oxynitride with 6% N", "family": "amorphous high-κ oxides", "design": {"base": "La", "second": "Hf", "second_percent": 38, "third": "Si", "third_percent": 16, "fourth": null, "fourth_percent": 0, "nitrogen": 6}, "nominal_atomic_percent": {"Hf": 13.98, "La": 16.92, "N": 3.79, "O": 59.42, "Si": 5.89}, "method": "One cell of this glass, which learned potentials quenched from the melt and DFT then relaxed. One cell's values scatter about the glass's. Springs kept the hot anions from pairing. So fast a quench leaves more disorder than a real glass has, and the composition may really crystallise or unmix. VASP then calculated the cells in r²SCAN+rVV10 at one k-point, without spin. A cell counts as relaxed if no force is over 0.15 eV/Å. A learned potential proposes how the ions follow a strain or a field, and directions in which it slides are pinned. That can leave one cell's modulus a fifth too high. The moduli are Voigt's averages, an upper bound. Neighbours are counted within 1.32 times the cation's usual distance to its three nearest anions, and their means are over the cations. The mean bond length averages each kind of bond's median. The formation energy is from the elements' crystals and molecules, whose runs had their own cutoff and k-meshes, with no correction. The electrons' responses are plain r²SCAN's. The spectrum is of independent electrons on a finer mesh, with the empty bands raised by HSE06's shift. Tauc's line is fitted where α is 30,000 to 200,000 per cm, and no gap is given where it ends well below the cells' lowest transitions. The index is at 633 nm, from ε∞ in a finite field, with that spectrum's dispersion.", "check_against_measurements": {"summary": "Against measurements on dense films and bulk glasses of oxides and oxynitrides, this method's mean error, and its root-mean-square error in a change, were: density 1% low and 5% (45 cases); Young's modulus 18% low and 21% (29 cases); index 1% high and 3% (34 cases); dielectric constant κ 3% low and 37% (76 cases); Tauc gap 13% low and 23% (31 cases, and 1 with no value). Over amorphous materials of all sorts, they were 1% high and 2% for 50 bond lengths, and 1% high and 13% for 53 coordination numbers. No formation energy or thermal conductivity was compared.", "properties": {"density": {"bar": "met", "least_change_taken_as_resolved": "12%"}, "Young's modulus": {"bar": "missed, with an error in a change of 21% (23% among films), against a bar of 11% and 64% for predicting no change", "least_change_taken_as_resolved": "26%"}, "refractive index": {"bar": "missed, with an error in a change of 4.1% among films, against a bar of 3.5% and 19% for predicting no change", "least_change_taken_as_resolved": "7%"}, "dielectric constant κ": {"bar": "missed, with an error in a change of 37% (45% among films), against a bar of 15% and 90% for predicting no change", "least_change_taken_as_resolved": "57%"}, "Tauc gap": {"bar": "missed, with an error in a change of 23%, against a bar of 9% and 39% for predicting no change", "least_change_taken_as_resolved": "26%"}, "mean bond length": {"bar": "missed, with an error in a change of 2.7% among films, against a bar of 2% and 22% for predicting no change", "least_change_taken_as_resolved": "4%"}, "mean coordination number": {"bar": "missed, with an error in a change of 13% (15% among films), against a bar of 10% and 69% for predicting no change", "least_change_taken_as_resolved": "17%"}}}, "known_limit": "In the comparison with measurements, five of nine films with much La or Zr had a calculated κ of 1.6 to 1.8 times the measured one, though two of LaLuO₃ had a third too little. So a rise in κ that comes from adding either may not be real.", "atoms_in_the_cell": {"Hf": 14, "La": 16, "N": 4, "O": 58, "Si": 6}, "density_g_per_cm3": 6.739, "youngs_modulus_gpa": 87.443, "mean_coordination": 6.028, "mean_bond_length_angstrom": 2.263, "formation_energy_ev_per_atom": -3.514, "bulk_modulus_gpa": 83.375, "shear_modulus_gpa": 32.992, "failures": [], "structure_from_the_learned_potential": {"cubic_cell_side_angstrom": 11.326, "positions_angstrom": {"Hf": [[1.32, 3.78, 0.904], [3.472, 1.009, 6.188], [3.791, 8.996, 6.417], [5.576, 0.113, 3.808], [5.109, 3.261, 4.635], [7.021, 2.95, 9.65], [4.49, 2.405, 1.106], [10.825, 9.881, 2.482], [7.479, 0.239, 1.331], [4.654, 5.039, 10.533], [10.247, 2.448, 2.781], [10.445, 6.124, 2.273], [9.936, 9.605, 10.577], [1.892, 2.876, 8.592]], "La": [[7.496, 8.225, 1.566], [4.294, 5.342, 7.083], [1.967, 0.925, 3.093], [10.05, 2.102, 10.069], [1.255, 6.364, 8.933], [4.344, 8.564, 10.648], [7.692, 6.143, 5.064], [7.005, 10.719, 9.274], [8.442, 9.775, 5.247], [8.308, 2.541, 6.051], [0.661, 4.185, 5.198], [4.277, 6.019, 2.649], [0.802, 8.004, 5.212], [7.535, 4.271, 1.615], [8.103, 6.208, 9.796], [11.26, 0.371, 6.448]], "N": [[2.313, 10.189, 10.0], [2.196, 10.385, 6.88], [3.131, 1.027, 8.372], [7.176, 10.332, 3.165]], "O": [[6.504, 1.673, 4.739], [2.016, 4.375, 7.381], [9.845, 8.083, 2.706], [3.749, 8.221, 1.827], [7.303, 9.348, 7.299], [6.572, 6.491, 3.053], [3.95, 1.627, 4.129], [10.886, 2.744, 0.828], [2.132, 7.682, 10.844], [4.267, 2.824, 6.487], [8.96, 0.274, 6.304], [3.278, 8.428, 4.43], [8.432, 3.964, 10.701], [5.714, 1.083, 1.975], [1.498, 9.495, 2.922], [9.618, 7.551, 6.009], [2.673, 7.445, 6.974], [0.414, 6.196, 3.876], [7.531, 6.632, 7.418], [6.121, 7.957, 9.162], [7.653, 1.238, 10.8], [11.018, 0.551, 2.655], [0.355, 6.218, 6.649], [10.729, 9.949, 4.597], [2.526, 2.043, 1.207], [6.126, 4.713, 9.077], [8.747, 6.232, 1.037], [9.243, 10.345, 1.101], [9.5, 4.486, 3.045], [5.293, 3.733, 2.634], [10.046, 6.162, 8.529], [8.467, 2.611, 8.346], [5.436, 7.667, 6.469], [4.326, 9.831, 8.345], [4.738, 10.777, 5.605], [9.514, 4.896, 6.131], [6.586, 4.299, 5.585], [5.561, 6.447, 0.287], [10.379, 2.374, 4.854], [3.817, 10.614, 2.936], [3.619, 6.107, 9.257], [3.387, 4.475, 0.771], [3.83, 3.222, 9.465], [0.079, 8.587, 9.552], [1.095, 3.799, 10.137], [0.919, 3.309, 2.966], [4.518, 1.082, 10.845], [0.193, 1.934, 8.181], [0.326, 9.552, 0.523], [8.456, 8.402, 10.533], [0.498, 5.598, 1.017], [1.697, 1.605, 5.516], [5.834, 3.454, 0.028], [3.894, 4.969, 4.73], [5.826, 1.513, 8.653], [8.416, 1.96, 2.14], [9.498, 11.073, 9.421], [6.486, 10.065, 0.2]], "Si": [[1.3, 9.037, 10.591], [3.121, 9.165, 2.965], [2.83, 10.636, 8.49], [10.065, 6.233, 6.911], [4.364, 1.66, 9.364], [6.589, 7.931, 7.62]]}}, "structure_relaxed_by_dft": {"cubic_cell_side_angstrom": 11.312, "positions_angstrom": {"Hf": [[1.32, 3.774, 0.896], [3.457, 0.984, 6.173], [3.795, 8.978, 6.413], [5.578, 0.11, 3.8], [5.081, 3.251, 4.635], [7.006, 2.939, 9.645], [4.497, 2.401, 1.113], [10.808, 9.866, 2.482], [7.481, 0.251, 1.318], [4.652, 5.032, 10.522], [10.238, 2.45, 2.773], [10.429, 6.135, 2.266], [9.931, 9.597, 10.569], [1.903, 2.88, 8.575]], "La": [[7.459, 8.226, 1.556], [4.297, 5.316, 7.077], [1.96, 0.923, 3.075], [10.045, 2.123, 10.03], [1.253, 6.357, 8.911], [4.335, 8.55, 10.635], [7.674, 6.142, 5.051], [7.012, 10.696, 9.256], [8.447, 9.76, 5.249], [8.29, 2.556, 6.046], [0.673, 4.183, 5.188], [4.264, 6.006, 2.646], [0.802, 7.991, 5.202], [7.526, 4.28, 1.613], [8.085, 6.203, 9.799], [11.239, 0.385, 6.414]], "N": [[2.298, 10.18, 10.004], [2.201, 10.386, 6.864], [3.116, 1.025, 8.373], [7.18, 10.303, 3.155]], "O": [[6.492, 1.684, 4.734], [2.024, 4.375, 7.36], [9.812, 8.08, 2.729], [3.761, 8.214, 1.827], [7.301, 9.324, 7.288], [6.558, 6.485, 3.051], [3.949, 1.607, 4.127], [10.896, 2.697, 0.816], [2.133, 7.657, 10.847], [4.255, 2.805, 6.492], [8.936, 0.292, 6.302], [3.273, 8.412, 4.431], [8.423, 3.956, 10.692], [5.719, 1.075, 1.974], [1.494, 9.484, 2.92], [9.593, 7.546, 6.01], [2.657, 7.441, 6.969], [0.442, 6.19, 3.849], [7.534, 6.607, 7.419], [6.113, 7.941, 9.157], [7.643, 1.243, 10.784], [10.988, 0.545, 2.684], [0.342, 6.21, 6.641], [10.73, 9.936, 4.614], [2.531, 2.046, 1.202], [6.12, 4.712, 9.069], [8.744, 6.24, 1.022], [9.238, 10.345, 1.093], [9.493, 4.496, 3.032], [5.294, 3.722, 2.637], [10.031, 6.14, 8.533], [8.451, 2.625, 8.333], [5.427, 7.642, 6.469], [4.319, 9.825, 8.347], [4.734, 10.745, 5.593], [9.486, 4.888, 6.12], [6.541, 4.318, 5.579], [5.579, 6.434, 0.291], [10.357, 2.385, 4.845], [3.814, 10.604, 2.931], [3.615, 6.106, 9.253], [3.385, 4.477, 0.783], [3.837, 3.226, 9.459], [0.084, 8.57, 9.543], [1.107, 3.798, 10.123], [0.921, 3.301, 2.952], [4.517, 1.082, 10.836], [0.209, 1.948, 8.147], [0.323, 9.505, 0.545], [8.441, 8.415, 10.493], [0.485, 5.586, 1.004], [1.696, 1.605, 5.474], [5.831, 3.451, 0.032], [3.847, 4.946, 4.714], [5.822, 1.506, 8.637], [8.403, 1.975, 2.129], [9.493, 11.071, 9.418], [6.475, 10.062, 0.189]], "Si": [[1.301, 9.012, 10.593], [3.117, 9.154, 2.964], [2.814, 10.621, 8.488], [10.036, 6.221, 6.911], [4.355, 1.65, 9.349], [6.588, 7.905, 7.617]]}}, "run_times": ["melt and quench on the learned potential PET-MAD-S 1.6 (with VASP's single points, to correct its pressure), 6 runs (98 to 103 atoms): 4,159 to 6,564 s each on 4 vCPUs (Intel Xeon).", "r²SCAN+rVV10 relaxation in VASP, 6 runs (98 to 103 atoms): 462 to 8,015 s each on 16 vCPUs (AMD EPYC, Intel Xeon).", "r²SCAN response to a field in VASP, 4 runs (98 to 103 atoms): 1,988 to 4,349 s each on 16 vCPUs (AMD EPYC, Intel Xeon).", "r²SCAN+rVV10 force constants in VASP, 4 runs (98 to 103 atoms): 1,110 to 2,280 s each on 16 vCPUs (AMD EPYC).", "r²SCAN+rVV10 elastic constants in VASP, 6 runs (98 to 103 atoms): 1,207 to 3,556 s each on 16 vCPUs (AMD EPYC, Intel Xeon).", "HSE06 levels in VASP, 4 runs (98 to 103 atoms): 439 to 663 s each on 16 vCPUs (AMD EPYC, Intel Xeon).", "r²SCAN optical spectrum in VASP, 4 runs (98 to 103 atoms): 822 to 1,554 s each on 16 vCPUs (AMD EPYC, Intel Xeon)."]}